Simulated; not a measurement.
{"film": "amorphous As₂Se₃", "gas": "H₂", "bond": "Se–Se", "reaction": "Se–Se + H₂ → Se–H + H–Se", "method": "Plane-wave PAW DFT in VASP 6.6.1, at Γ, in fixed periodic cells with one molecule and no spin. The learned potential PET-MAD, with D3(BJ), proposed paths from each bond's roomiest sides, chose the bonds that DFT repeats, and chose the optimiser's steps. r²SCAN+rVV10 converged every minimum and saddle on its own forces at 400 eV, and relaxed down both sides of each saddle. Vibrations, and the energies that an outcome or a doubt quotes, are also at those settings. The other energies are single points at those structures, at 600 eV and with harder PAW datasets for most non-metals, in r²SCAN+rVV10, r²SCAN, rev-vdW-DF2 and PBE0-D3(BJ), of which the last three may prefer other structures. The top and the products were also tried as a triplet and with opposed spins, in r²SCAN+rVV10.", "cells": "The film is modelled by 6 periodic cells, with no surface, which were chosen from 10 for a low energy and a wide gap. First a learned NEP potential quenched them from the melt at a median of about 0.5 K/ps under 0.3 GPa, and the learned PET-MAD-S 1.6 annealed those. r²SCAN, in an earlier build of our DFT code, then aged each by keeping whichever of over 100 local disturbances lowered it, and r²SCAN+rVV10 relaxed it to zero stress. This record uses 5 of them, with their atoms relaxed again in VASP.", "atoms_in_a_cell": {"As": 42, "Se": 63}, "check_against_measurements": "These reactions missed our check against the literature, which is thin, and covers only H₂O and H₂ at Si–O, Ge–O, Si–Si and Si–N. With zero-point energies, r²SCAN+rVV10's lowest energies of reaction were 0.5 to 1.6 eV under four measured enthalpies, in silica, a sodium silicate and amorphous silicon, with one sign right. That mean error of 1.1 eV, or 530% of their size, misses both our first mark of 35% and the looser 0.3 eV that replaced it. Looking afterwards, we found each measured value between our lowest and typical ones, so these quickly made cells' most strained bonds are probably weaker than those that such measurements see. Only two of three measured orders were right, as H₂ came out harder to free from silicon than from its nitride. Two barriers met their mark of 25% on average, which says little: H₂'s release from silicon was 36% too high, and SiO₂'s typical barrier for H₂O matched a value that a model only extrapolates from the growth of cracks.", "known_errors": "In 14 such reactions of small molecules, all four functionals put the top too low against CCSD(T), by 0.16 to 0.23 eV on average (12 to 18%). So their agreement doesn't bound the error, and a rate may be 10³ to 10⁴ times too high at 25 °C, though tunnelling would raise the true one. Their energies of reaction were 0.03 to 0.05 eV off (4 to 8%). At 26 bonds in films, none of them a sulphide or selenide, our second DFT code agreed in r²SCAN+rVV10 to about 0.01 eV (1 to 2%). So did a 2×2×2 mesh, but for In₂O₃ and silicon's Si–Si, where it was 0.05 to 0.08 eV higher (3 to 13%). The search can miss the molecule's lowest pose near a bond, which leaves a barrier too low. The rest is by the learned potential. In a cell twice as wide, tops moved by 0.05 eV on average (3%) and products by 0.08 eV (13%), mostly down. The choice of random bonds leaves a typical value unsure by about 0.2 eV (11% of a top, and 27% of an energy of reaction), and a lowest value depends on these cells' few most strained bonds. In eight cases of silicon's compounds with no metal, a search with twice the effort moved no lowest or median top or energy of reaction by over 0.07 eV (7% of their mean size).", "definitions": "The molecule H–Y splits across one of the film's bonds M–X, to give M–Y and X–H. Here M is Se, X is Se, and Y is the molecule's other H. Energies over the free gas include the strain of making room in a cell of fixed volume, which a surface would spare, and which can outweigh the bonds' own energies in a dense film or for a large molecule. The molecule reacts alone, inside the film. A second molecule, a surface, a charge or a radical can lower the barrier greatly. Other reactions, as where H goes to an atom that isn't bonded to M, weren't searched, and may be easier or end lower. These products too may lie lower once they have moved further apart. The top is the path's highest saddle, and the barrier counts from the lowest minimum found before it, which is usually the intact molecule near the bond or bound to M. Its way through the film to that minimum isn't included, and may be the slower step. The potential also proposed other forms of the molecule and of the products near the path's two ends, and the ways between those and the path weren't followed. The energy of reaction is that of the products' lowest form found. Where the film relaxed lower once the gas was taken away, energies count from that. Rates are for one bond, by harmonic transition-state theory, with no tunnelling or back reaction. Only the molecule, M, X and X's own H vibrate, none more softly than 60 cm⁻¹. A prefactor goes with the barrier as given, and so holds the zero-point term. The rate at 1 bar is the rate once there times the chance that a molecule is there, in equilibrium with an ideal gas, and free energies have each gas at 1 bar. The film needn't last at these temperatures.", "search": "The cells have 38 such bonds, counting each from both ends. The potential searched 32 at random, and 5 more whose tops or products were their cell's lowest in a quicker look at the rest. At the random ones it found a saddle at 19, other bonds reacting too or instead at 9 and products that didn't last at 4. Those counts aren't DFT's.", "summary_eV": {"the lowest top over the free gas": {"r²SCAN+rVV10": 1.32, "r²SCAN": 1.42, "rev-vdW-DF2": 1.2, "PBE0-D3(BJ)": 1.31}, "the barrier at the bond with the lowest top": {"r²SCAN+rVV10": 1.27, "r²SCAN": 1.27, "rev-vdW-DF2": 1.14, "PBE0-D3(BJ)": 1.35}, "the lowest energy of reaction": {"r²SCAN+rVV10": 0.0, "r²SCAN": 0.1, "rev-vdW-DF2": 0.11, "PBE0-D3(BJ)": -0.11}, "a typical top over the free gas": {"r²SCAN+rVV10": 1.61, "r²SCAN": 1.72, "rev-vdW-DF2": 1.39, "PBE0-D3(BJ)": 1.68, "note": "It's over 3 bonds. The potential found a path of this reaction's own at only 19 of 32 random bonds."}, "a typical barrier": {"r²SCAN+rVV10": 1.23, "r²SCAN": 1.25, "rev-vdW-DF2": 0.99, "PBE0-D3(BJ)": 1.43, "note": "It's over 3 bonds. The potential found a path of this reaction's own at only 19 of 32 random bonds."}, "a typical energy of reaction": {"r²SCAN+rVV10": 0.13, "r²SCAN": 0.22, "rev-vdW-DF2": 0.26, "PBE0-D3(BJ)": -0.05, "note": "It's over 3 bonds. The potential found a path of this reaction's own at only 19 of 32 random bonds."}}, "methods_agree_on": {"the sign of the lowest energy of reaction": false, "the sign of a typical energy of reaction": false, "the order of the bonds' tops": false, "the order of their energies of reaction": true}, "bonds": [{"cell": 1, "atoms_M_and_X": [48, 65], "chosen_for": "being typical", "outcome": "The path has one saddle.", "over_the_free_gas_and_the_bare_film_eV": {"before the top": {"r²SCAN+rVV10": 0.55, "r²SCAN": 0.63, "rev-vdW-DF2": 0.58, "PBE0-D3(BJ)": 0.38}, "top": {"r²SCAN+rVV10": 1.5, "r²SCAN": 1.59, "rev-vdW-DF2": 1.33, "PBE0-D3(BJ)": 1.49}, "products": {"r²SCAN+rVV10": 0.15, "r²SCAN": 0.24, "rev-vdW-DF2": 0.29, "PBE0-D3(BJ)": -0.04}}, "barrier_eV": {"r²SCAN+rVV10": 0.95, "r²SCAN": 0.96, "rev-vdW-DF2": 0.75, "PBE0-D3(BJ)": 1.11}, "r²SCAN+rVV10": {"zero-point_energies_to_add_eV": {"before the top": 0.1, "top": 0.09, "products": 0.12}, "top's_imaginary_wavenumber_with_the_rest_of_the_film_held_per_cm": 223, "bare_film": {"M's_neighbours_Å": "Se 2.36, As 2.40", "X's_neighbours_Å": "Se 2.36, As 2.46", "angles_at_X_from_M_degrees": [108], "distances_Å": {"M–X": 2.36}, "Bader_charges": {"M": -0.19, "X": -0.17}, "gap_at_Γ_eV": {"r²SCAN+rVV10": 1.53, "PBE0-D3(BJ)": 2.72}}, "before the top": {"distances_Å": {"M–X": 2.38, "M–Y": 2.9, "Y–H": 0.75, "X–H": 3.19}, "Bader_charges": {"M": -0.2, "X": -0.16, "Y": 0.01, "H": -0.06}, "Y's_neighbours_Å": "H 0.75", "gap_at_Γ_eV": {"r²SCAN+rVV10": 1.5, "PBE0-D3(BJ)": 2.69}}, "top": {"distances_Å": {"M–X": 4.08, "M–Y": 2.04, "Y–H": 0.83, "X–H": 1.96}, "Bader_charges": {"M": -0.44, "X": -0.1, "Y": 0.1, "H": -0.13}, "other_bonds_changed": {"made": {"Se–Se(X)": 1}}, "gap_at_Γ_eV": {"r²SCAN+rVV10": 1.31, "PBE0-D3(BJ)": 2.42}}, "products": {"distances_Å": {"M–X": 3.78, "M–Y": 1.48, "Y–H": 2.72, "X–H": 1.49}, "Bader_charges": {"M": -0.11, "X": -0.15, "Y": -0.04, "H": -0.04}, "Y's_neighbours_Å": "Se 1.48", "gap_at_Γ_eV": {"r²SCAN+rVV10": 1.45, "PBE0-D3(BJ)": 2.64}}, "atoms_about_M_at_the_top_Å": "Se(M) 0.00 0.00 0.00; H(Y) -0.39 1.67 1.11; As 2.06 1.15 -0.06; H(H) -0.35 2.37 1.54; Se(X) -0.24 2.10 3.49; Se -3.28 2.11 1.41; As -2.44 3.17 3.40; Se -0.18 2.12 5.97", "rates": {"25 °C": {"log10_prefactor_per_s": 12.5, "log10_rate_once_there_per_s": -3.6, "log10_rate_at_1_bar_per_s": -19.4, "its_range_over_the_methods": [-21.1, -16.6], "free_energy_of_reaction_eV": 0.55}, "400 °C": {"log10_prefactor_per_s": 12.2, "log10_rate_once_there_per_s": 5.1, "log10_rate_at_1_bar_per_s": -5.0, "its_range_over_the_methods": [-5.7, -3.7], "free_energy_of_reaction_eV": 0.98}, "900 °C": {"log10_prefactor_per_s": 12.0, "log10_rate_once_there_per_s": 7.9, "log10_rate_at_1_bar_per_s": 0.0, "its_range_over_the_methods": [-0.4, 0.7], "free_energy_of_reaction_eV": 1.54}}}}, {"cell": 1, "atoms_M_and_X": [65, 48], "chosen_for": "being typical", "outcome": "The path has one saddle.", "over_the_free_gas_and_the_bare_film_eV": {"before the top": {"r²SCAN+rVV10": 0.55, "r²SCAN": 0.63, "rev-vdW-DF2": 0.58, "PBE0-D3(BJ)": 0.38}, "top": {"r²SCAN+rVV10": 1.5, "r²SCAN": 1.59, "rev-vdW-DF2": 1.33, "PBE0-D3(BJ)": 1.49}, "products": {"r²SCAN+rVV10": 0.13, "r²SCAN": 0.23, "rev-vdW-DF2": 0.28, "PBE0-D3(BJ)": -0.05}}, "barrier_eV": {"r²SCAN+rVV10": 0.95, "r²SCAN": 0.97, "rev-vdW-DF2": 0.75, "PBE0-D3(BJ)": 1.12}, "r²SCAN+rVV10": {"zero-point_energies_to_add_eV": {"before the top": 0.1, "top": 0.09, "products": 0.13}, "top's_imaginary_wavenumber_with_the_rest_of_the_film_held_per_cm": 225, "bare_film": {"M's_neighbours_Å": "Se 2.36, As 2.46", "X's_neighbours_Å": "Se 2.36, As 2.40", "angles_at_X_from_M_degrees": [97], "distances_Å": {"M–X": 2.36}, "Bader_charges": {"M": -0.17, "X": -0.19}, "gap_at_Γ_eV": {"r²SCAN+rVV10": 1.53, "PBE0-D3(BJ)": 2.72}}, "before the top": {"distances_Å": {"M–X": 2.37, "M–Y": 3.21, "Y–H": 0.75, "X–H": 2.9}, "Bader_charges": {"M": -0.16, "X": -0.2, "Y": -0.05, "H": 0.01}, "Y's_neighbours_Å": "H 0.75", "gap_at_Γ_eV": {"r²SCAN+rVV10": 1.5, "PBE0-D3(BJ)": 2.7}}, "top": {"distances_Å": {"M–X": 4.08, "M–Y": 1.96, "Y–H": 0.83, "X–H": 2.04}, "Bader_charges": {"M": -0.1, "X": -0.44, "Y": -0.13, "H": 0.1}, "other_bonds_changed": {"made": {"Se–Se(M)": 1}}, "gap_at_Γ_eV": {"r²SCAN+rVV10": 1.31, "PBE0-D3(BJ)": 2.42}}, "products": {"distances_Å": {"M–X": 3.3, "M–Y": 1.49, "Y–H": 4.42, "X–H": 1.49}, "Bader_charges": {"M": -0.14, "X": -0.07, "Y": -0.04, "H": -0.07}, "Y's_neighbours_Å": "Se 1.49", "gap_at_Γ_eV": {"r²SCAN+rVV10": 1.47, "PBE0-D3(BJ)": 2.66}}, "atoms_about_M_at_the_top_Å": "Se(M) 0.00 0.00 0.00; H(Y) -0.11 0.27 -1.94; H(H) -0.15 -0.43 -2.38; As -2.20 1.06 -0.08; Se 0.06 0.02 2.49; Se -3.04 0.01 -2.08; Se(X) 0.24 -2.10 -3.49; As 2.29 -0.95 -3.55", "rates": {"25 °C": {"log10_prefactor_per_s": 12.5, "log10_rate_once_there_per_s": -3.6, "log10_rate_at_1_bar_per_s": -19.4, "its_range_over_the_methods": [-21.1, -16.6], "free_energy_of_reaction_eV": 0.54}, "400 °C": {"log10_prefactor_per_s": 12.1, "log10_rate_once_there_per_s": 5.0, "log10_rate_at_1_bar_per_s": -5.0, "its_range_over_the_methods": [-5.7, -3.7], "free_energy_of_reaction_eV": 0.97}, "900 °C": {"log10_prefactor_per_s": 12.0, "log10_rate_once_there_per_s": 7.9, "log10_rate_at_1_bar_per_s": 0.0, "its_range_over_the_methods": [-0.4, 0.7], "free_energy_of_reaction_eV": 1.54}}}}, {"cell": 2, "atoms_M_and_X": [48, 77], "chosen_for": "a low top", "no_result": "r²SCAN+rVV10 gave no result here. The search hadn't ended after 135 DFT calculations."}, {"cell": 3, "atoms_M_and_X": [48, 62], "chosen_for": "a low top", "outcome": "The path has one saddle. The products' lowest form is 0.21 eV under the path's own end.", "over_the_free_gas_and_the_bare_film_eV": {"before the top": {"r²SCAN+rVV10": 0.05, "r²SCAN": 0.15, "rev-vdW-DF2": 0.06, "PBE0-D3(BJ)": -0.04}, "top": {"r²SCAN+rVV10": 1.32, "r²SCAN": 1.42, "rev-vdW-DF2": 1.2, "PBE0-D3(BJ)": 1.31}, "products": {"r²SCAN+rVV10": 0.06, "r²SCAN": 0.15, "rev-vdW-DF2": 0.16, "PBE0-D3(BJ)": -0.09}}, "barrier_eV": {"r²SCAN+rVV10": 1.27, "r²SCAN": 1.27, "rev-vdW-DF2": 1.14, "PBE0-D3(BJ)": 1.35}, "r²SCAN+rVV10": {"zero-point_energies_to_add_eV": {"before the top": 0.07, "top": 0.07, "products": 0.13}, "top's_imaginary_wavenumber_with_the_rest_of_the_film_held_per_cm": 239, "bare_film": {"M's_neighbours_Å": "Se 2.37, As 2.42", "X's_neighbours_Å": "Se 2.37, As 2.43", "angles_at_X_from_M_degrees": [86], "distances_Å": {"M–X": 2.37}, "Bader_charges": {"M": -0.15, "X": -0.19}, "gap_at_Γ_eV": {"r²SCAN+rVV10": 1.24, "PBE0-D3(BJ)": 2.4}}, "before the top": {"distances_Å": {"M–X": 2.37, "M–Y": 3.42, "Y–H": 0.75, "X–H": 2.9}, "Bader_charges": {"M": -0.14, "X": -0.19, "Y": -0.02, "H": -0.01}, "Y's_neighbours_Å": "H 0.75", "gap_at_Γ_eV": {"r²SCAN+rVV10": 1.25, "PBE0-D3(BJ)": 2.39}}, "top": {"distances_Å": {"M–X": 3.96, "M–Y": 1.85, "Y–H": 0.86, "X–H": 1.95}, "Bader_charges": {"M": -0.08, "X": -0.29, "Y": -0.11, "H": 0.13}, "other_bonds_changed": {"made": {"As–Se(X)": 1, "As–Se": 1}, "parted": {"As–Se": 1}}, "gap_at_Γ_eV": {"r²SCAN+rVV10": 1.25, "PBE0-D3(BJ)": 2.42}}, "products": {"distances_Å": {"M–X": 3.12, "M–Y": 1.48, "Y–H": 4.5, "X–H": 1.49}, "Bader_charges": {"M": -0.13, "X": -0.1, "Y": -0.03, "H": -0.03}, "Y's_neighbours_Å": "Se 1.48", "gap_at_Γ_eV": {"r²SCAN+rVV10": 1.25, "PBE0-D3(BJ)": 2.41}}, "atoms_about_M_at_the_top_Å": "Se(M) 0.00 0.00 0.00; H(Y) 1.14 1.27 0.71; H(H) 1.99 1.12 0.68; As -1.17 1.34 -1.62; Se -1.95 -0.96 -1.36; As 3.50 -1.54 -0.57; Se(X) 3.87 0.60 0.57; As 4.46 1.97 -1.41", "rates": {"25 °C": {"log10_prefactor_per_s": 11.6, "log10_rate_once_there_per_s": -9.9, "log10_rate_at_1_bar_per_s": -16.4, "its_range_over_the_methods": [-18.0, -14.3], "free_energy_of_reaction_eV": 0.48}, "400 °C": {"log10_prefactor_per_s": 11.2, "log10_rate_once_there_per_s": 1.7, "log10_rate_at_1_bar_per_s": -3.8, "its_range_over_the_methods": [-4.5, -2.8], "free_energy_of_reaction_eV": 0.93}, "900 °C": {"log10_prefactor_per_s": 11.0, "log10_rate_once_there_per_s": 5.5, "log10_rate_at_1_bar_per_s": 0.6, "its_range_over_the_methods": [0.2, 1.1], "free_energy_of_reaction_eV": 1.53}}}}, {"cell": 4, "atoms_M_and_X": [48, 95], "chosen_for": "a low top", "no_result": "r²SCAN+rVV10 gave no result here. Other bonds reacted."}, {"cell": 4, "atoms_M_and_X": [95, 48], "chosen_for": "a low top", "no_result": "r²SCAN+rVV10 gave no result here. Other bonds reacted."}, {"cell": 5, "atoms_M_and_X": [52, 57], "chosen_for": "being typical", "outcome": "The path has one saddle.", "over_the_free_gas_and_the_bare_film_eV": {"before the top": {"r²SCAN+rVV10": 0.07, "r²SCAN": 0.16, "rev-vdW-DF2": 0.05, "PBE0-D3(BJ)": 0.0}, "top": {"r²SCAN+rVV10": 1.85, "r²SCAN": 1.98, "rev-vdW-DF2": 1.5, "PBE0-D3(BJ)": 2.06}, "products": {"r²SCAN+rVV10": 0.1, "r²SCAN": 0.2, "rev-vdW-DF2": 0.2, "PBE0-D3(BJ)": -0.06}}, "barrier_eV": {"r²SCAN+rVV10": 1.78, "r²SCAN": 1.82, "rev-vdW-DF2": 1.45, "PBE0-D3(BJ)": 2.06}, "r²SCAN+rVV10": {"zero-point_energies_to_add_eV": {"before the top": 0.08, "top": 0.08, "products": 0.11}, "top's_imaginary_wavenumber_with_the_rest_of_the_film_held_per_cm": 214, "bare_film": {"M's_neighbours_Å": "Se 2.37, As 2.41", "X's_neighbours_Å": "Se 2.37, As 2.43", "angles_at_X_from_M_degrees": [101], "distances_Å": {"M–X": 2.37}, "Bader_charges": {"M": -0.18, "X": -0.18}, "gap_at_Γ_eV": {"r²SCAN+rVV10": 1.4, "PBE0-D3(BJ)": 2.58}}, "before the top": {"distances_Å": {"M–X": 2.32, "M–Y": 3.82, "Y–H": 0.75, "X–H": 2.94}, "Bader_charges": {"M": -0.16, "X": -0.16, "Y": -0.01, "H": -0.01}, "Y's_neighbours_Å": "H 0.75", "gap_at_Γ_eV": {"r²SCAN+rVV10": 1.38, "PBE0-D3(BJ)": 2.55}}, "top": {"distances_Å": {"M–X": 3.89, "M–Y": 2.02, "Y–H": 0.83, "X–H": 1.98}, "Bader_charges": {"M": -0.39, "X": -0.1, "Y": 0.07, "H": -0.09}, "other_bonds_changed": {"made": {"As–Se(M)": 1, "Se(X)–Se": 1}}, "gap_at_Γ_eV": {"r²SCAN+rVV10": 0.95, "PBE0-D3(BJ)": 1.99}}, "products": {"distances_Å": {"M–X": 3.65, "M–Y": 1.48, "Y–H": 3.09, "X–H": 1.49}, "Bader_charges": {"M": -0.09, "X": -0.14, "Y": -0.05, "H": -0.01}, "Y's_neighbours_Å": "Se 1.48", "gap_at_Γ_eV": {"r²SCAN+rVV10": 1.38, "PBE0-D3(BJ)": 2.54}}, "atoms_about_M_at_the_top_Å": "Se(M) 0.00 0.00 0.00; H(Y) -1.18 0.46 -1.57; As -0.02 -2.06 -1.15; As 0.06 -1.58 2.22; H(H) -1.38 0.61 -2.36; Se(X) -0.22 1.79 -3.45; As -1.26 3.67 -2.14; Se -2.59 -1.60 -3.99; Se 0.19 3.26 -5.42", "rates": {"25 °C": {"log10_prefactor_per_s": 12.1, "log10_rate_once_there_per_s": -18.0, "log10_rate_at_1_bar_per_s": -25.1, "its_range_over_the_methods": [-28.7, -19.2], "free_energy_of_reaction_eV": 0.49}, "400 °C": {"log10_prefactor_per_s": 11.7, "log10_rate_once_there_per_s": -1.6, "log10_rate_at_1_bar_per_s": -7.5, "its_range_over_the_methods": [-9.0, -4.8], "free_energy_of_reaction_eV": 0.91}, "900 °C": {"log10_prefactor_per_s": 11.6, "log10_rate_once_there_per_s": 3.9, "log10_rate_at_1_bar_per_s": -1.4, "its_range_over_the_methods": [-2.3, 0.1], "free_energy_of_reaction_eV": 1.45}}}}, {"cell": 5, "atoms_M_and_X": [64, 90], "chosen_for": "low products", "outcome": "The path has one saddle.", "over_the_free_gas_and_the_bare_film_eV": {"before the top": {"r²SCAN+rVV10": 0.21, "r²SCAN": 0.3, "rev-vdW-DF2": 0.22, "PBE0-D3(BJ)": 0.1}, "top": {"r²SCAN+rVV10": 1.85, "r²SCAN": 1.93, "rev-vdW-DF2": 1.57, "PBE0-D3(BJ)": 1.94}, "products": {"r²SCAN+rVV10": 0.0, "r²SCAN": 0.1, "rev-vdW-DF2": 0.11, "PBE0-D3(BJ)": -0.11}}, "barrier_eV": {"r²SCAN+rVV10": 1.64, "r²SCAN": 1.62, "rev-vdW-DF2": 1.34, "PBE0-D3(BJ)": 1.84}, "r²SCAN+rVV10": {"zero-point_energies_to_add_eV": {"before the top": 0.1, "top": 0.07, "products": 0.11}, "top's_imaginary_wavenumber_with_the_rest_of_the_film_held_per_cm": 313, "bare_film": {"M's_neighbours_Å": "Se 2.37, As 2.39", "X's_neighbours_Å": "Se 2.37, As 2.38", "angles_at_X_from_M_degrees": [97], "distances_Å": {"M–X": 2.37}, "Bader_charges": {"M": -0.14, "X": -0.16}, "gap_at_Γ_eV": {"r²SCAN+rVV10": 1.4, "PBE0-D3(BJ)": 2.58}}, "before the top": {"distances_Å": {"M–X": 2.37, "M–Y": 4.6, "Y–H": 0.75, "X–H": 4.11}, "Bader_charges": {"M": -0.14, "X": -0.16, "Y": -0.01, "H": -0.02}, "Y's_neighbours_Å": "H 0.75", "gap_at_Γ_eV": {"r²SCAN+rVV10": 1.38, "PBE0-D3(BJ)": 2.55}}, "top": {"distances_Å": {"M–X": 3.67, "M–Y": 1.97, "Y–H": 0.84, "X–H": 1.97}, "Bader_charges": {"M": -0.07, "X": -0.31, "Y": -0.13, "H": 0.11}, "other_bonds_changed": {"made": {"Se–Se(M)": 1, "Se–Se(X)": 1}}, "gap_at_Γ_eV": {"r²SCAN+rVV10": 1.12, "PBE0-D3(BJ)": 2.29}}, "products": {"distances_Å": {"M–X": 4.27, "M–Y": 1.48, "Y–H": 3.37, "X–H": 1.48}, "Bader_charges": {"M": -0.11, "X": -0.12, "Y": -0.03, "H": -0.04}, "Y's_neighbours_Å": "Se 1.48", "gap_at_Γ_eV": {"r²SCAN+rVV10": 1.36, "PBE0-D3(BJ)": 2.52}}, "atoms_about_M_at_the_top_Å": "Se(M) 0.00 0.00 0.00; H(Y) 1.36 -1.24 -0.70; As 0.67 0.79 -2.14; H(H) 1.14 -2.04 -0.54; Se -1.67 1.90 0.17; Se(X) 0.42 -3.62 0.39; As 1.67 -2.80 2.24; Se 2.54 -4.91 1.58", "rates": {"25 °C": {"log10_prefactor_per_s": 12.6, "log10_rate_once_there_per_s": -15.1, "log10_rate_at_1_bar_per_s": -25.0, "its_range_over_the_methods": [-26.6, -20.3], "free_energy_of_reaction_eV": 0.37}, "400 °C": {"log10_prefactor_per_s": 12.2, "log10_rate_once_there_per_s": -0.1, "log10_rate_at_1_bar_per_s": -7.4, "its_range_over_the_methods": [-8.1, -5.3], "free_energy_of_reaction_eV": 0.75}, "900 °C": {"log10_prefactor_per_s": 12.0, "log10_rate_once_there_per_s": 4.9, "log10_rate_at_1_bar_per_s": -1.4, "its_range_over_the_methods": [-1.8, -0.2], "free_energy_of_reaction_eV": 1.24}}}}], "run_times": ["r²SCAN+rVV10 relaxation of the film alone, in VASP, 5 runs (105 atoms): 511 to 1,523 s each on 16 vCPUs (AMD EPYC, Intel Xeon).", "a search for the reaction's paths with the learned potential PET-MAD and D3(BJ), 5 runs (107 atoms): 1,233 to 3,038 s each on 8 vCPUs (AMD EPYC, Intel Xeon).", "r²SCAN+rVV10 search for the saddle and its two sides, in VASP, with the learned potential PET-MAD choosing the steps, 8 runs (107 atoms): 4,761 to 29,742 s each on 16 vCPUs (AMD EPYC, Intel Xeon).", "r²SCAN+rVV10 relaxation of the products, in VASP, with the learned potential PET-MAD choosing the steps, 8 runs (107 atoms): 404 to 1,233 s each on 16 vCPUs (AMD EPYC, Intel Xeon).", "single points in r²SCAN+rVV10, then rev-vdW-DF2, then r²SCAN, then PBE0-D3(BJ), in VASP, 19 runs (2 to 107 atoms): 162 to 11,024 s each on 16 vCPUs (AMD EPYC, Intel Xeon).", "r²SCAN+rVV10 vibrations of the reacting atoms, by finite differences, in VASP, 20 runs (105 to 107 atoms): 989 to 4,526 s each on 16 vCPUs (AMD EPYC, Intel Xeon).", "r²SCAN+rVV10 single points with no spin, opposed spins and as a triplet, in VASP, 10 runs (107 atoms): 737 to 1,763 s each on 16 vCPUs (AMD EPYC, Intel Xeon).", "r²SCAN+rVV10 relaxation of the film once the gas is taken out, in VASP, with the learned potential PET-MAD choosing the steps, 5 runs (105 atoms): 600 to 971 s each on 16 vCPUs (AMD EPYC).", "r²SCAN+rVV10 relaxation and vibrations of the free gas, in VASP (2 atoms): 198 s on 16 vCPUs (AMD EPYC)."]}